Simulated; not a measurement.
{"formula": "NiRh7", "space_group": "Fm-3m", "property": "orbital make-up of the electronic states", "method": {"name": "r²SCAN, with Löwdin's projections of the states", "program": "our DFT code", "known_error": "In our tests on 61 crystals, our DFT code and VASP agreed within 0.05 eV on a centre and 1 point on a share nine times in ten, but another choice of orbitals often changes a share by 10 to 60% of itself, and typically moves a centre by 0.1 eV, or by 0.3 for an early metal's d and 0.7 for a metal's p."}, "notes": ["Our DFT code projects the states on free atoms' orbitals, made orthogonal by Löwdin's method, and our own script averages over energy, so counts and shares are approximate.", "A shell's centre is the mean energy of the middle 80% of its filled states, over all its element's atoms, and its marks are the means around their 10% and 90% points. Its count includes its share of the bonds, so a formally empty shell has one too.", "Energies are from the Fermi level, and states are counted down to −12 eV. A shell may have gaps between its marks, so its centre is a mean and needn't be a level. Weight in a distant band can pull a mark far out, and the centre too.", "Densities of states are of both spins, and are converged to about 5%, except beside narrow peaks and in dips. Those at the Fermi level are averaged over about 0.1 eV, so beside a steep edge they take in its tail.", "The rest of the states lies in shells that aren't named, such as most elements' outer s, or in no orbital, as between the atoms. Most metals' empty p shells aren't projected on, so their neighbours' counts and shares take in part of that weight.", "The remaining notes are on the crystal's structure and ground state.", "r²SCAN can give a metal moments that are too large, or that the real one lacks, and can choose the wrong order."], "values": {"filled_shells": {"Ni 3d": {"electrons_per_atom": 8.6, "centre_eV": -2.28, "lower_mark_eV": -4.3, "upper_mark_eV": -0.7}, "Rh 4d": {"electrons_per_atom": 8.2, "centre_eV": -3.06, "lower_mark_eV": -5.5, "upper_mark_eV": -0.7}}, "states_at_the_fermi_level_per_eV_per_atom": 1.07, "mean_states_per_eV_per_atom_in_ranges_from_the_fermi_level": {"−1.5 to 0 eV": 1.43, "−0.3 to 0 eV": 1.14, "0 to 0.3 eV": 1.13, "0 to 1.5 eV": 0.99}, "shares_at_the_fermi_level_percent": {"Rh 4d": 85, "Ni 3d": 9, "the rest": 6}, "states_at_the_fermi_level_per_eV_per_atom_of_its_element": {"Ni 3d": 0.78, "Rh 4d": 1.05}}, "structure": {"cell": {"a": 7.553}, "sites": [["Ni", "4a", 0, 0, 0], ["Rh", "4b", 0.5, 0.5, 0.5], ["Rh", "24d", 0, 0.25, 0.25]], "relaxed_in": "r²SCAN", "starting_structure": "a calculated one from the Alexandria database"}, "ground_state": {"method": "r²SCAN", "program": "our DFT code", "energy_above_hull_meV_per_atom": 18, "magnetic_order": "ferromagnetic"}, "notes_on_the_results": {"notes": ["Within 1.5 eV of the Fermi level the density of states, per eV and atom and averaged over about 0.1 eV, is highest (1.68) at −0.70 eV. Within 1.5 eV of the Fermi level it is lowest (0.25) at the upper end of that range."]}, "run_times": {"this_property": ["Our DFT code, r²SCAN single point with density of states (8 atoms, 8×8×8 k-mesh, 15×15×15 k-mesh for the density of states, spin-polarised): 17 s on 16 vCPUs (AMD EPYC)."]}}